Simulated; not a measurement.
{"molecule": "SiOF2", "what": "The cross section and rate for the ionisation of difluorooxosilicon by electrons, with its polarisability, in the gas", "formula": "F2OSi", "about": "Each species is calculated as one molecule in vacuum, in its lowest form found. Molecules are chosen to fill series, and some have never been made.", "series": ["The ions of MOF2, in the gas", "The ions of Si(O)X2, in the gas", "The ions of SiOFₙ, in the gas"], "method": {"structure": "The lowest form found of the neutral, a singlet, from starts that the learned potential OrbMol-v2 proposed. It was relaxed in ωB97X-D3(BJ), in PySCF.", "cross_section": "The binary-encounter-Bethe (BEB) model of Kim and Rudd (Phys. Rev. A 50, 3954), a formula with no fitted constant, on the binding and kinetic energies of Hartree–Fock orbitals from PySCF 2.15.1. Those are in def2-TZVP. The level with the largest share (100%) of the orbital that ωB97X-D3(BJ)'s ion lacks is moved to ωB97M-V's vertical ionisation energy, as is any that lies above that, and the others keep Hartree–Fock's energies, which are often too deep. The rates depend strongly on those levels, so they're rougher than the peak. It's the total over all the ions that a collision gives, but leaves out excitation followed by autoionisation. Orbitals of like energies are listed together. Atoms beyond Ne have that basis uncontracted, and SBKJC core potentials, after Huo and Kim (Chem. Phys. Lett. 319, 576). Ionisation from those cores is left out.", "on_G₀W₀'s_levels": "The same sum, on ωB97X-D3(BJ)'s orbitals in that basis, with their binding energies from PySCF's G₀W₀ (density-fitted, by analytic continuation), and with no level moved. Each estimates a band of the photoelectron spectrum, without spin–orbit coupling, though beyond about 20 eV a real band often breaks up into satellites. Levels that DFT puts deeper than 40 eV only keep DFT's energies, and are marked so. A level's make-up is Löwdin's, in the free atoms' orbitals.", "dipole_and_polarisability": "ωB97M-V without its VV10 term, in PySCF, with all electrons in x2c-TZVPPall and diffuse functions. The polarisability is the electronic part alone, from the dipole in small static fields."}, "checks_against_measurements": ["On 13 measured peak cross sections of main-group molecules (etchants, CO2 and halides of Si, Ga, Ge and Sn), BEB on Hartree–Fock's levels is off by a mean of 1.54 Å² (20.6%), and it misses the limits that were set beforehand (20% in values, 50% in their differences, and 85% of those with the right sign). Its mean signed error is -9.8%, and its largest is 3.71 Å². Its differences between related molecules are 38% off, and 10 of the 11 that are clearly not zero have the right sign. On those 13, BEB on G₀W₀'s levels is off by 22.7%, and misses the limits too. On 7 more (alcohols, oxides of nitrogen and C2H2), which are too few to judge, the two are off by 12.5% and 20.6%, or 16.1% and 19.5% with a rough value for SiMe4.", "The rates, and the cross sections away from the peak, aren't checked.", "On 240 measured photoelectron bands up to 20 eV, of 50 small closed-shell molecules with no metal (matched in order), G₀W₀ is off by a mean of 0.24 eV (1.6%) and at most 1.0 eV, which passes the limit of 3% that was set beforehand. On 58 measured first bands of closed shells, many with heavy atoms, G₀W₀ is off by a mean of 0.15 eV (1.3%) and at most 0.5 eV, which passes the limit of 3% that was set beforehand. Radicals' aren't checked.", "On 16 measured polarisabilities (of hydrides, halides, three metallocenes and OsO4), ωB97M-V is off by a mean of 0.31 Å³ (3.6%), which passes the limit of 6% that was set beforehand, as do its trends. It had no case like this one, so this counts as unchecked."], "vertical_ionisation_energy_eV": {"ωB97M-V": 12.13, "PBE0-D3(BJ)": 12.08, "r²SCAN-D4": 12.06, "B2GP-PLYP-D3(BJ)": 12.23, "CCSD(T)": 12.27}, "Hartree–Fock_orbitals_[binding_eV,kinetic_eV,electrons]": [[13.4, 51.2, 2, "moved to the ionisation energy"], [13.5, 56.8, 2, "moved to the ionisation energy"], [15.5, 60.6, 2], [19.4, 85.7, 4], [20.4, 77.8, 4], [21.2, 80.4, 2], [22.9, 73.1, 2], [34.8, 72.3, 2], [45.3, 102.6, 4], [558.9, 794.6, 2], [717.4, 1013.4, 4]], "BEB_cross_section_Å²": {"15 eV": 0.353, "20 eV": 1.07, "30 eV": 2.75, "50 eV": 4.59, "70 eV": 5.33, "100 eV": 5.62, "200 eV": 5.03, "500 eV": 3.25, "1000 eV": 2.05}, "its_peak": {"eV": 104, "Å²": 5.63}, "BEB_rate_coefficient_for_Maxwellian_electrons_m³_per_s": {"kT = 2 eV": {"value": 4.6e-17, "with_the_methods'_highest_and_lowest_ionisation_energies": [4.2e-17, 4.7e-17]}, "kT = 3 eV": {"value": 4.9e-16, "with_the_methods'_highest_and_lowest_ionisation_energies": [4.7e-16, 5.1e-16]}, "kT = 5 eV": {"value": 4.1e-15, "with_the_methods'_highest_and_lowest_ionisation_energies": [4e-15, 4.2e-15]}, "kT = 10 eV": {"value": 2.7e-14, "with_the_methods'_highest_and_lowest_ionisation_energies": [2.7e-14, 2.7e-14]}}, "on_G₀W₀'s_levels": {"G₀W₀_levels_[binding_eV,kinetic_eV,electrons,make-up]": [[12.3, 58.8, 2, "87% O 2p"], [12.6, 53.4, 2, "82% O 2p"], [14.1, 63.3, 2, "78% O 2p"], [17.1, 88.4, 2, "97% F 2p"], [17.6, 84.9, 2, "99% F 2p"], [18.4, 76.3, 4, "90% F 2p"], [19.3, 82.0, 2, "91% F 2p"], [20.9, 73.6, 2, "79% F 2p"], [29.7, 73.2, 2, "75% O 2s"], [39.3, 102.8, 4, "86% F 2s"], [522.5, 793.9, 2, "100% O 1s", "DFT's"], [675.5, 1012.9, 4, "100% F 1s", "DFT's"]], "BEB_cross_section_Å²": {"15 eV": 0.317, "20 eV": 1.2, "30 eV": 3.11, "50 eV": 5.13, "70 eV": 5.91, "100 eV": 6.2, "200 eV": 5.51, "500 eV": 3.55, "1000 eV": 2.24}, "its_peak": {"eV": 102, "Å²": 6.2}, "BEB_rate_coefficient_for_Maxwellian_electrons_m³_per_s": {"kT = 2 eV": 4.1e-17, "kT = 3 eV": 5e-16, "kT = 5 eV": 4.4e-15, "kT = 10 eV": 3e-14}, "agreement": "Its first level, at 12.33 eV, is 2% above ωB97M-V's vertical ionisation energy. Its peak is 10% above that on Hartree–Fock's levels, and its rate at kT = 3 eV is within 1% of theirs."}, "in_ωB97M-V": {"dipole_moment_D": 2.43, "mean_polarisability_Å³": 3.93}, "atoms_in_ωB97X-D3(BJ)_Å": "Si 0.000 0.000 0.000; O 1.484 -0.185 0.128; F -0.981 -0.757 -0.963; F -0.915 0.993 0.800", "run_times": ["ωB97X-D3(BJ) relaxations of a neutral species, with its vibrations, and its single points in four functionals and with spin–orbit coupling, and its ions at that structure, its Hartree–Fock orbitals and its dipole in small fields, in PySCF (4 atoms): 221 s on 4 vCPUs (AMD EPYC).", "ωB97X-D3(BJ) single points of a neutral and its cation, with the neutral's Hartree–Fock orbitals and G0W0 levels, in PySCF (4 atoms): 13 s on 4 vCPUs (AMD EPYC)."]}